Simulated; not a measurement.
{"material": "amorphous Al₂Hf₂O₇ on monolayer WSe₂", "family": "amorphous insulators on monolayer channels", "design": {"channel": "WSe2", "host": "Hf", "guest": "Al", "share": 0.5, "nitrogen": 0}, "what": "one periodic stack of amorphous Al₂Hf₂O₇ and monolayer WSe₂, with two interfaces", "formula": "Al24Hf24W12H8O88Se24", "method": "A stack is periodic, with one perfect trigonal prismatic sheet of 12 formula units between the two faces of a film of the insulator. The film was melted and quenched alone by the learned potential PET-MAD, with every mass set to 25 u, and four hydrogens on each face, which extra anions balance (two H₂O in an oxide). Restraints kept it within 21 Å, the anions apart, and each hydrogen on an anion near its face. That potential, with D3's dispersion, laid the sheet on the film and set the stack's height. Then r²SCAN+rVV10 relaxed its atoms for up to about eight steps at Γ, and r²SCAN at one other k-point lined up the sheet and the film's middle by the potentials at their atoms. The insulator's edges are medians over 6 cells of the glass alone, which PET-MAD quenched and r²SCAN relaxed. They are from PBE0 with 1/ε∞ of exact exchange, in one snapshot of PET-MAD's zero-point and 300 K vibrations. The sheet is cut from the 2H crystal, as r²SCAN+rVV10 relaxes that. Its edges are the free sheet's in HSE06, each moved as spin–orbit coupling moves r²SCAN's. The code is our DFT code, but for the crystal, the spin–orbit shifts and the glass's ε∞, which are VASP's.", "check_against_measurements": {"summary": "This method failed its check, against 20 barriers for holes by photoemission on MoS₂ and WS₂ of one or more layers. A change of insulator was 1.31 eV off (root mean square), where 0.5 was allowed and predicting no change gives 1.28. The values were 1.0 eV off, and the worst, one each of TiO₂ and ZnO, 2.5 eV. Three changes of channel on silica were 0.95 eV off, against 0.57. Six conduction edges by internal photoemission were from 0.4 eV too low to 1.4 eV too high. These figures are from before hydrogen was tethered to the anions in the melt. The channel's gap, which the barrier for electrons subtracts, is unchecked, as are the density, the permittivity and the bonds.", "properties": {}}, "caveats": ["The barriers rest on the dipoles of the film's faces, which the potential and the assumed amount of hydrogen set, and the standard errors leave that out. The potential feels no long-range field, and nothing keeps a film unpolarised. So a stack's barriers are for the film's middle, between faces whose own can differ by 2 eV. An insulator that is grown on a sheet may meet it quite differently, and its screening of the sheet's gap isn't included.", "A stack has a gap if r²SCAN gives it over 0.3 eV at its one k-point. The others are averaged in, and the mean is unsound if they are the majority.", "By our own rule, a cell is partly crystallised if its cations' strongest Bragg peak is over half a perfect crystal's. Glassy ones have 0.15 to 0.4 of it, and some lie between.", "The hybrid's gaps of these glasses can miss those of real films by about 2 eV either way. Silica's is 9.9 eV against a measured 8.9 (Afanas'ev and Stesmans, 2000).", "The quick quench leaves defects in some films, such as molecules of water, or silicon with under four anions."], "this_stack": {"electron_barrier_ev": 1.881, "hole_barrier_ev": 2.998, "r2scan_gap_at_one_k_point_ev": 2.282}, "mean_of_all_stacks": {"electron_barrier_ev": 1.553, "hole_barrier_ev": 3.326, "percent_with_a_gap": 100.0}, "partly_crystallised": false, "strongest_bragg_peak_of_the_cations": 0.209, "closest_pair_across_without_hydrogen": {"atoms": "Se–O", "angstrom": 3.23}, "hydrogens_on_no_anion": 0, "quench_ps": 14.1, "structure_from_learned_potential": {"lattice_angstrom": [[11.424, 0.0, 0.0], [-5.712, 9.894, 0.0], [0.0, 0.0, 24.079]], "sites_fractional": [["W", 0.1238, 0.6259, 0.0674], ["Se", 0.7903, 0.2924, 0.9984], ["Se", 0.7907, 0.2928, 0.1369], ["W", 0.2907, 0.9584, 0.0668], ["Se", 0.9572, 0.6251, 0.998], ["Se", 0.9575, 0.6271, 0.1362], ["W", 0.123, 0.1258, 0.0664], ["Se", 0.79, 0.7929, 0.9979], ["Se", 0.7911, 0.7923, 0.1364], ["W", 0.2904, 0.4598, 0.0673], ["Se", 0.9563, 0.1264, 0.9981], ["Se", 0.9583, 0.1266, 0.1364], ["W", 0.4561, 0.7912, 0.0678], ["Se", 0.1234, 0.4592, 0.9984], ["Se", 0.1241, 0.46, 0.1367], ["W", 0.457, 0.2915, 0.0676], ["Se", 0.1242, 0.9589, 0.9975], ["Se", 0.1224, 0.9582, 0.1345], ["W", 0.6244, 0.6265, 0.0673], ["Se", 0.2909, 0.2927, 0.9984], ["Se", 0.2893, 0.2915, 0.1357], ["W", 0.7917, 0.9594, 0.0678], ["Se", 0.4572, 0.6258, 0.9981], ["Se", 0.4577, 0.6253, 0.1363], ["W", 0.6242, 0.1268, 0.068], ["Se", 0.291, 0.7919, 0.9981], ["Se", 0.2901, 0.7925, 0.1365], ["W", 0.7914, 0.4592, 0.0678], ["Se", 0.4577, 0.1255, 0.9985], ["Se", 0.4559, 0.1245, 0.1362], ["W", 0.956, 0.7916, 0.0665], ["Se", 0.6239, 0.4583, 0.9994], ["Se", 0.6239, 0.4596, 0.1363], ["W", 0.9571, 0.2931, 0.0676], ["Se", 0.6237, 0.9591, 0.0005], ["Se", 0.6238, 0.9589, 0.1368], ["O", 0.378, 0.3827, 0.2645], ["O", 0.1837, 0.0649, 0.6033], ["Hf", 0.3461, 0.5127, 0.306], ["O", 0.4971, 0.4013, 0.6956], ["Hf", 0.1263, 0.5666, 0.5299], ["O", 0.1009, 0.4125, 0.7544], ["O", 0.0686, 0.8008, 0.7152], ["O", 0.5767, 0.283, 0.2561], ["O", 0.9583, 0.5188, 0.5852], ["Al", 0.2077, 0.1004, 0.5261], ["O", 0.3157, 0.6283, 0.2555], ["O", 0.5986, 0.1712, 0.7443], ["O", 0.4986, 0.3325, 0.3717], ["Al", 0.0416, 0.046, 0.4266], ["Hf", 0.3133, 0.8993, 0.5256], ["O", 0.6826, 0.7032, 0.4233], ["Al", 0.5604, 0.9962, 0.4511], ["O", 0.2227, 0.4796, 0.8659], ["O", 0.4123, 0.4756, 0.4536], ["Al", 0.0409, 0.1825, 0.3406], ["Al", 0.9492, 0.5977, 0.309], ["Hf", 0.8152, 0.5145, 0.526], ["O", 0.5247, 0.0022, 0.5242], ["O", 0.0283, 0.3369, 0.5563], ["O", 0.3632, 0.6307, 0.674], ["O", 0.3027, 0.5457, 0.5503], ["O", 0.5186, 0.5907, 0.3482], ["Hf", 0.8971, 0.1819, 0.4864], ["Hf", 0.079, 0.4223, 0.3877], ["Hf", 0.3389, 0.7925, 0.6499], ["Al", 0.5136, 0.2733, 0.7395], ["O", 0.2235, 0.2705, 0.5381], ["O", 0.7581, 0.8603, 0.5801], ["O", 0.6076, 0.4031, 0.535], ["Hf", 0.1512, 0.9148, 0.3206], ["O", 0.3768, 0.9657, 0.4363], ["Hf", 0.3989, 0.5328, 0.8336], ["Hf", 0.5848, 0.4254, 0.6206], ["O", 0.7804, 0.5815, 0.6145], ["O", 0.9616, 0.0443, 0.4992], ["O", 0.0451, 0.5613, 0.3558], ["O", 0.6468, 0.9979, 0.8701], ["O", 0.1816, 0.3498, 0.3384], ["Hf", 0.0492, 0.2194, 0.7128], ["O", 0.364, 0.5107, 0.7545], ["O", 0.6876, 0.3014, 0.6201], ["Hf", 0.647, 0.5273, 0.3846], ["O", 0.9374, 0.8665, 0.4359], ["Al", 0.8125, 0.7431, 0.591], ["O", 0.378, 0.1247, 0.5137], ["O", 0.0108, 0.1853, 0.4133], ["O", 0.6383, 0.4066, 0.7827], ["O", 0.3667, 0.9708, 0.6105], ["O", 0.7815, 0.3162, 0.5217], ["O", 0.354, 0.9265, 0.8385], ["Al", 0.3299, 0.0904, 0.6393], ["O", 0.993, 0.0066, 0.7108], ["O", 0.9983, 0.6271, 0.4862], ["Hf", 0.9607, 0.8592, 0.7685], ["O", 0.1557, 0.976, 0.7981], ["O", 0.4539, 0.4067, 0.8755], ["Al", 0.9265, 0.3736, 0.7408], ["O", 0.5947, 0.1811, 0.447], ["Al", 0.6948, 0.0919, 0.7247], ["Hf", 0.8487, 0.2805, 0.6048], ["O", 0.8997, 0.3243, 0.4309], ["O", 0.8332, 0.9253, 0.8152], ["O", 0.4515, 0.2337, 0.606], ["O", 0.2586, 0.7265, 0.4785], ["Al", 0.7454, 0.3168, 0.4179], ["O", 0.1725, 0.2233, 0.7698], ["Hf", 0.572, 0.2051, 0.5458], ["O", 0.7456, 0.4688, 0.4381], ["O", 0.7995, 0.6851, 0.755], ["O", 0.2798, 0.8413, 0.3156], ["O", 0.1502, 0.4445, 0.4656], ["O", 0.4915, 0.8438, 0.4085], ["Al", 0.4744, 0.6639, 0.5701], ["Hf", 0.8348, 0.5537, 0.7963], ["Al", 0.2355, 0.5699, 0.7265], ["O", 0.1472, 0.6307, 0.68], ["Hf", 0.2837, 0.7789, 0.3908], ["Hf", 0.3976, 0.1553, 0.4249], ["O", 0.0078, 0.7565, 0.2833], ["O", 0.7272, 0.2708, 0.3482], ["Al", 0.656, 0.88, 0.823], ["Hf", 0.5332, 0.0698, 0.8232], ["O", 0.2449, 0.0695, 0.2551], ["O", 0.7084, 0.0692, 0.6546], ["Al", 0.3956, 0.487, 0.681], ["O", 0.3281, 0.09, 0.3505], ["O", 0.008, 0.1401, 0.6281], ["O", 0.5618, 0.7334, 0.5054], ["O", 0.6122, 0.958, 0.7712], ["Hf", 0.984, 0.6457, 0.6614], ["O", 0.9409, 0.2515, 0.3167], ["O", 0.1423, 0.9112, 0.5122], ["Al", 0.278, 0.4199, 0.4981], ["O", 0.9616, 0.3356, 0.6708], ["Al", 0.5679, 0.3446, 0.8498], ["O", 0.5072, 0.554, 0.6137], ["Al", 0.679, 0.9596, 0.598], ["O", 0.2118, 0.1261, 0.449], ["Al", 0.7228, 0.3625, 0.2938], ["Al", 0.0321, 0.7918, 0.4615], ["O", 0.9629, 0.8232, 0.6258], ["Hf", 0.2107, 0.825, 0.783], ["O", 0.2949, 0.5996, 0.378], ["O", 0.0596, 0.0405, 0.3471], ["Al", 0.2595, 0.1363, 0.7729], ["Al", 0.1079, 0.4904, 0.8223], ["O", 0.1228, 0.8203, 0.3979], ["O", 0.9357, 0.44, 0.8136], ["O", 0.2246, 0.3557, 0.6593], ["Hf", 0.7771, 0.8502, 0.4858], ["O", 0.2151, 0.7325, 0.5798], ["O", 0.5466, 0.7148, 0.841], ["O", 0.8806, 0.4984, 0.7175], ["O", 0.5098, 0.8188, 0.6042], ["O", 0.2182, 0.6484, 0.7902], ["O", 0.3445, 0.8759, 0.7208], ["O", 0.73, 0.0114, 0.456], ["O", 0.7842, 0.1073, 0.5578], ["O", 0.7678, 0.5292, 0.3235], ["Hf", 0.486, 0.6643, 0.425], ["O", 0.4199, 0.2102, 0.8055], ["O", 0.7276, 0.5038, 0.8724], ["O", 0.8203, 0.7065, 0.5204], ["O", 0.0071, 0.7252, 0.8181], ["Al", 0.1352, 0.289, 0.5955], ["O", 0.3414, 0.136, 0.7089], ["Hf", 0.4093, 0.2407, 0.2917], ["O", 0.8882, 0.4516, 0.2608], ["O", 0.5926, 0.2168, 0.8766], ["O", 0.8634, 0.1916, 0.7521], ["Al", 0.0276, 0.9961, 0.6392], ["H", 0.8483, 0.2246, 0.3286], ["H", 0.9367, 0.402, 0.2614], ["H", 0.3044, 0.7035, 0.2673], ["H", 0.2114, 0.0569, 0.2174], ["H", 0.3825, 0.3435, 0.8999], ["H", 0.8841, 0.0229, 0.8178], ["H", 0.6469, 0.9974, 0.9103], ["H", 0.765, 0.5219, 0.9092]]}, "structure_after_r2scan": {"lattice_angstrom": [[11.424, 0.0, 0.0], [-5.712, 9.894, 0.0], [0.0, 0.0, 24.079]], "sites_fractional": [["W", 0.0871, 0.5805, 0.0666], ["Se", 0.7539, 0.2465, 0.9972], ["Se", 0.7537, 0.2469, 0.1367], ["W", 0.2538, 0.913, 0.0661], ["Se", 0.9202, 0.5796, 0.9971], ["Se", 0.9202, 0.5813, 0.1355], ["W", 0.0864, 0.0797, 0.0657], ["Se", 0.7531, 0.7471, 0.9964], ["Se", 0.7531, 0.7457, 0.1359], ["W", 0.2536, 0.4136, 0.0662], ["Se", 0.9192, 0.0801, 0.997], ["Se", 0.921, 0.0796, 0.136], ["W", 0.418, 0.7447, 0.0669], ["Se", 0.0857, 0.4127, 0.9973], ["Se", 0.0873, 0.4139, 0.1361], ["W", 0.4199, 0.2456, 0.0664], ["Se", 0.087, 0.9129, 0.9965], ["Se", 0.0861, 0.9127, 0.135], ["W", 0.5866, 0.5804, 0.066], ["Se", 0.2539, 0.2469, 0.9966], ["Se", 0.2528, 0.2463, 0.1351], ["W", 0.7543, 0.9129, 0.0669], ["Se", 0.4196, 0.58, 0.9967], ["Se", 0.4203, 0.5791, 0.1359], ["W", 0.5872, 0.0812, 0.0671], ["Se", 0.2532, 0.7461, 0.9967], ["Se", 0.2528, 0.7468, 0.1363], ["W", 0.7538, 0.4127, 0.0668], ["Se", 0.4207, 0.0794, 0.9968], ["Se", 0.42, 0.0795, 0.136], ["W", 0.9192, 0.7465, 0.0659], ["Se", 0.5871, 0.4124, 0.9978], ["Se", 0.5866, 0.414, 0.1355], ["W", 0.9197, 0.2464, 0.067], ["Se", 0.5858, 0.9123, 0.9991], ["Se", 0.5863, 0.9124, 0.1361], ["O", 0.3866, 0.3918, 0.2643], ["O", 0.1921, 0.0758, 0.6029], ["Hf", 0.3565, 0.523, 0.3057], ["O", 0.5053, 0.4124, 0.6958], ["Hf", 0.1361, 0.5789, 0.5298], ["O", 0.1095, 0.4251, 0.7548], ["O", 0.0788, 0.8133, 0.7153], ["O", 0.586, 0.2926, 0.2568], ["O", 0.9686, 0.5319, 0.5852], ["Al", 0.2168, 0.1118, 0.5259], ["O", 0.3225, 0.636, 0.2554], ["O", 0.6062, 0.1823, 0.7445], ["O", 0.5088, 0.3436, 0.3718], ["Al", 0.0516, 0.0567, 0.4266], ["Hf", 0.3242, 0.9111, 0.5254], ["O", 0.6932, 0.7149, 0.4233], ["Al", 0.5719, 0.0085, 0.4513], ["O", 0.2281, 0.491, 0.8672], ["O", 0.4223, 0.4866, 0.4538], ["Al", 0.0517, 0.1933, 0.3408], ["Al", 0.9599, 0.6074, 0.3087], ["Hf", 0.8248, 0.527, 0.5263], ["O", 0.5358, 0.0144, 0.5245], ["O", 0.0385, 0.3493, 0.5566], ["O", 0.3743, 0.6442, 0.6753], ["O", 0.3131, 0.5581, 0.55], ["O", 0.5281, 0.6, 0.3485], ["Hf", 0.9086, 0.1938, 0.487], ["Hf", 0.089, 0.4324, 0.3875], ["Hf", 0.3488, 0.8045, 0.6503], ["Al", 0.5207, 0.284, 0.7396], ["O", 0.2329, 0.2823, 0.5386], ["O", 0.7675, 0.8728, 0.5808], ["O", 0.6165, 0.4148, 0.5351], ["Hf", 0.1625, 0.9255, 0.3196], ["O", 0.3884, 0.9774, 0.4362], ["Hf", 0.4049, 0.5468, 0.8352], ["Hf", 0.5929, 0.4368, 0.6205], ["O", 0.7888, 0.5926, 0.6158], ["O", 0.9733, 0.0558, 0.4993], ["O", 0.0563, 0.573, 0.3561], ["O", 0.6563, 0.0111, 0.8717], ["O", 0.1932, 0.3606, 0.3391], ["Hf", 0.0571, 0.2307, 0.7133], ["O", 0.3732, 0.523, 0.7559], ["O", 0.6977, 0.3151, 0.6202], ["Hf", 0.6577, 0.5387, 0.3845], ["O", 0.9477, 0.8766, 0.4362], ["Al", 0.8194, 0.7539, 0.5923], ["O", 0.3873, 0.1358, 0.5137], ["O", 0.0207, 0.1959, 0.4133], ["O", 0.6458, 0.4171, 0.7826], ["O", 0.375, 0.9821, 0.6104], ["O", 0.7912, 0.3287, 0.5222], ["O", 0.3642, 0.9391, 0.8384], ["Al", 0.3382, 0.1014, 0.6395], ["O", 0.002, 0.0176, 0.7107], ["O", 0.007, 0.6394, 0.4858], ["Hf", 0.9689, 0.8707, 0.7691], ["O", 0.1639, 0.987, 0.798], ["O", 0.4573, 0.4159, 0.8743], ["Al", 0.9357, 0.3863, 0.7405], ["O", 0.6054, 0.1933, 0.4474], ["Al", 0.7029, 0.1035, 0.7252], ["Hf", 0.8585, 0.2934, 0.6052], ["O", 0.9106, 0.3366, 0.4319], ["O", 0.8419, 0.9341, 0.8179], ["O", 0.4608, 0.2444, 0.6062], ["O", 0.2663, 0.7376, 0.4776], ["Al", 0.7565, 0.3293, 0.4187], ["O", 0.1797, 0.2342, 0.7705], ["Hf", 0.5814, 0.217, 0.546], ["O", 0.7549, 0.4806, 0.4387], ["O", 0.8102, 0.6961, 0.7526], ["O", 0.2927, 0.8547, 0.3153], ["O", 0.1607, 0.4552, 0.4655], ["O", 0.503, 0.8552, 0.409], ["Al", 0.4845, 0.6767, 0.5701], ["Hf", 0.8417, 0.5645, 0.7961], ["Al", 0.244, 0.5823, 0.727], ["O", 0.1568, 0.6438, 0.6799], ["Hf", 0.2955, 0.7905, 0.3901], ["Hf", 0.4078, 0.1663, 0.4247], ["O", 0.0188, 0.7661, 0.2831], ["O", 0.7382, 0.2836, 0.3491], ["Al", 0.6654, 0.8929, 0.8246], ["Hf", 0.5432, 0.083, 0.824], ["O", 0.2537, 0.0801, 0.2547], ["O", 0.7174, 0.0812, 0.655], ["Al", 0.4058, 0.5002, 0.6821], ["O", 0.3385, 0.1002, 0.3505], ["O", 0.0187, 0.1536, 0.6285], ["O", 0.5713, 0.7446, 0.5054], ["O", 0.6231, 0.9704, 0.7721], ["Hf", 0.992, 0.6585, 0.6619], ["O", 0.9532, 0.2648, 0.318], ["O", 0.1532, 0.9225, 0.512], ["Al", 0.288, 0.4315, 0.4983], ["O", 0.9724, 0.3493, 0.6707], ["Al", 0.5748, 0.3565, 0.85], ["O", 0.5172, 0.5673, 0.6139], ["Al", 0.6887, 0.9725, 0.5983], ["O", 0.2221, 0.1374, 0.4489], ["Al", 0.7329, 0.3729, 0.2939], ["Al", 0.0452, 0.8043, 0.4605], ["O", 0.9715, 0.8349, 0.6261], ["Hf", 0.2196, 0.837, 0.7834], ["O", 0.3061, 0.6107, 0.3778], ["O", 0.0696, 0.0509, 0.3475], ["Al", 0.267, 0.1476, 0.773], ["Al", 0.1145, 0.5016, 0.8229], ["O", 0.136, 0.8344, 0.3974], ["O", 0.9427, 0.4517, 0.8134], ["O", 0.2347, 0.3695, 0.6599], ["Hf", 0.7868, 0.8603, 0.486], ["O", 0.2275, 0.7435, 0.5794], ["O", 0.5542, 0.7282, 0.8431], ["O", 0.8898, 0.5105, 0.7175], ["O", 0.5193, 0.8312, 0.604], ["O", 0.2256, 0.6598, 0.7907], ["O", 0.3529, 0.8887, 0.7211], ["O", 0.7408, 0.0233, 0.4568], ["O", 0.7951, 0.1199, 0.5583], ["O", 0.7786, 0.5401, 0.3237], ["Hf", 0.4958, 0.6745, 0.4249], ["O", 0.4273, 0.221, 0.8056], ["O", 0.7328, 0.5165, 0.8724], ["O", 0.8255, 0.7162, 0.5218], ["O", 0.0136, 0.7367, 0.8181], ["Al", 0.1458, 0.3026, 0.5962], ["O", 0.3489, 0.1477, 0.7089], ["Hf", 0.4193, 0.2512, 0.2919], ["O", 0.8982, 0.4608, 0.261], ["O", 0.5997, 0.2294, 0.8775], ["O", 0.8718, 0.2045, 0.7517], ["Al", 0.0359, 0.0079, 0.639], ["H", 0.8595, 0.2362, 0.329], ["H", 0.9472, 0.4118, 0.2605], ["H", 0.3139, 0.7144, 0.2646], ["H", 0.2172, 0.0745, 0.2181], ["H", 0.3787, 0.3434, 0.8926], ["H", 0.8963, 0.0296, 0.8265], ["H", 0.6468, 0.0028, 0.9115], ["H", 0.7731, 0.5325, 0.9087]]}, "definitions": "The barrier for holes is the channel's valence edge less the insulator's, and that for electrons is the insulator's conduction edge less the channel's. By our own rule, the glass's valence edge passes over one filled level for every 20 anions, which in oxides usually puts it 0.2 to 0.7 eV under the highest, and with nitrogen can put it further. Its conduction edge passes over up to as many empty levels that are spread over fewer than ten atoms.", "run_times": ["r²SCAN and HSE06 on the channel in our DFT code, 2 runs (3 to 12 atoms): 24 to 45 s each on 16 vCPUs (AMD EPYC, Intel Xeon).", "melt, quench and vibrations of the glass with PET-MAD, 6 runs (110 atoms): 1,183 to 3,055 s each on 4 vCPUs (AMD EPYC, Intel Xeon).", "r²SCAN relaxation of the glass in our DFT code, 6 runs (110 atoms): 103 to 421 s each on 16 vCPUs (AMD EPYC, Intel Xeon).", "levels of the glass in our DFT code, once with HSE06 and twice with dielectric-dependent PBE0, 6 runs (110 atoms): 289 to 497 s each on 16 vCPUs (AMD EPYC).", "melt and quench of the film with PET-MAD, 16 runs (144 atoms): 2,312 to 3,103 s each on 4 vCPUs (AMD EPYC).", "relaxation of the sheet on the film with PET-MAD and D3, 16 runs (180 atoms): 333 to 708 s each on 4 vCPUs (AMD EPYC, Intel Xeon).", "r²SCAN+rVV10 relaxation of the stack in our DFT code, 16 runs (180 atoms): 97 to 566 s each on 16 vCPUs (AMD EPYC, Intel Xeon)."]}